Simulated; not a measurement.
{"reaction": "W(NtBu)2(NMe2)2 + NH3 → W(NtBu)2(NH2)(NMe2) + HNMe2", "what": "Exchange of NMe2 in bis(tert-butylimido)bis(dimethylamido)tungsten (BTBMW) with NH3, in the gas", "ligands": {"NtBu": "tert-butylimido", "NMe2": "dimethylamido", "NH2": "amido"}, "about": "Each species is calculated as one uncharged molecule in vacuum, in its lowest form found, whatever its form in a real solid, liquid or vapour. Molecules are chosen to fill series, and some have never been made.", "series": ["Exchange of NMe2 in W(NtBu)2(NMe2)2 with a co-reactant, in the gas"], "method": {"program": "The DFT code, in Gaussian basis sets, with all electrons and scalar relativity (X2C).", "structures": "Shapes, conformers and spins were searched with the learned potential OrbMol-v2. The lowest few of each spin were then relaxed in PBE0-D3(BJ), which also gave the harmonic vibrations. That used x2c-TZVPPall on C and H, and the energies' basis on other atoms.", "energies": "Single points on those structures, each with a search for lower electronic states, in x2c-TZVPPall (quadruple zeta from K on) with added diffuse functions, and with no counterpoise correction. Open shells are unrestricted, and so is a singlet where that lowers it. Each species has the spin that is lowest in ωB97M-V, which is the main method. ωB97M(2) is a double hybrid.", "thermal_terms": "An ideal gas at 1 bar, of rigid rotors with PBE0-D3(BJ)'s unscaled harmonic vibrations. The entropy of modes under about 100 cm⁻¹ is damped by Grimme's formula. Only one conformer counts, so entropies and free energies of floppy molecules are rough. All the methods share these terms, and the spin–orbit shift.", "charges_and_bond_orders": "Intrinsic charges and spin populations come from the DFT code's own form of intrinsic atomic orbitals, and bond orders are Wiberg–Mayer indices in similar orbitals.", "spin_orbit_coupling": "Its shift is that of self-consistent two-component PBE0, in a triple-zeta basis with spin–orbit core potentials on heavy atoms. A light degenerate radical has its first-order lowering instead, and a free F, Cl or Br atom has its hydride's shift plus that lowering (an atom's from the DFT code's built-in PBE atom)."}, "check_against_measurements": "This reaction counts as unchecked, as the check had too few cases like it. On 30 measured exchange enthalpies (nearly all the mean, per ligand, of replacing all of a centre's halides, methyls or hydrides with HF or water), ωB97M-V is off by a mean of 5 kJ/mol (11%), and passes the marks that were set beforehand.", "check_of_the_search": "Of 139 random reactions that were searched again, with 2.5 times the effort and other random starts, 0 of 263 species and 2 of 32 saddles came out over 4 kJ/mol lower. The largest fall in a barrier was 41 kJ/mol (13%). The reaction enthalpies moved by a mean of 0.1 kJ/mol (0.04%). That leaves out 1 whose repeat hadn't ended.", "products_less_reactants": {"enthalpy_at_298_K_kJ_per_mol": {"ωB97M-V": 11.1, "PBE0-D3(BJ)": 13.3, "r²SCAN-D4": 13.6, "ωB97M(2)": 16.8}, "agreement": "The 4 values agree on its sign. They span 6 kJ/mol, or 52% of ωB97M-V's.", "its_parts_kJ_per_mol": {"ωB97M-V electronic energy": 10.1, "spin–orbit shift": 0.2, "PBE0-D3(BJ) zero-point energy": 4.7, "heating to 298 K": -3.8}, "PBE0-D3(BJ)_entropy_at_298_K_J_per_mol_K": 23, "ωB97M-V_Gibbs_energy_at_1_bar_kJ_per_mol": {"298 K": 4, "500 K": -2, "700 K": -9}, "D3(BJ)_dispersion's_part_of_PBE0's_value_kJ_per_mol": 11.6}, "barrier": {"path": "One step, in the reactant's spin, in which one molecule of the co-reactant binds to the centre, and passes a hydrogen to the leaving ligand's donor atom. No other mechanism was searched, and one may be faster. Any complex of the two reactants isn't calculated here. Where a Lewis acid meets a base such as NH3 or H2O, the barrier from their complex can be higher by 100 kJ/mol or more.", "search": "It's the lowest found in 48 tries with the learned potential OrbMol-v2, refined in PBE0-D3(BJ). Only the potential's own saddle, which lies close by, was followed downhill to both sides.", "check_against_measurements": "This kind of step is unchecked, as the check had no such case. A check on 9 measured activation energies (of β-hydride elimination from alkyls of B, Al and Ga, and of the decay of SiH4, Si2H6 and GeH4) missed its marks, as only 5 gave a saddle in PBE0. With ωB97M-V added for such saddles, 9 of the same cases give one, and ωB97M-V is off by a mean of 10 kJ/mol (6.3%), and most on Si2H6, whose saddle lies under its products. Its changes between like molecules are 83% off, and too few are clear for a verdict.", "from_the_separate_reactants_to_the_saddle_without_tunnelling": {"enthalpy_at_298_K_kJ_per_mol": {"ωB97M-V": 51.8, "PBE0-D3(BJ)": 41.8, "r²SCAN-D4": 40.4, "ωB97M(2)": 48.0}, "agreement": "The 4 values agree on its sign. They span 11 kJ/mol, or 22% of ωB97M-V's.", "its_parts_kJ_per_mol": {"ωB97M-V electronic energy": 58.6, "spin–orbit shift": 0.7, "PBE0-D3(BJ) zero-point energy": -1.8, "heating to 298 K": -5.7}, "PBE0-D3(BJ)_entropy_at_298_K_J_per_mol_K": -169, "ωB97M-V_Gibbs_energy_at_1_bar_kJ_per_mol": {"298 K": 102, "500 K": 136, "700 K": 169}, "D3(BJ)_dispersion's_part_of_PBE0's_value_kJ_per_mol": -20.7}, "saddle_in_PBE0-D3(BJ)": {"imaginary_wavenumber_cm⁻¹": 1231, "breaking": [{"bond": "N–H", "length_Å": 1.271, "order": 0.46}, {"bond": "W–N", "length_Å": 2.226, "order": 0.43}], "forming": [{"bond": "N–H", "length_Å": 1.293, "order": 0.41}, {"bond": "W–N", "length_Å": 2.237, "order": 0.45}], "moving_hydrogen's_intrinsic_charge_e": 0.29, "centre's_intrinsic_charge_e": 1.49, "atoms_Å": "W 0.000 0.000 0.000; C 2.125 2.469 1.947; C 2.595 1.134 1.369; C 3.264 0.301 2.463; C 3.581 1.380 0.227; N 1.471 0.411 0.862; H 1.413 2.304 2.758; H 1.630 3.060 1.175; H 2.969 3.040 2.339; H 3.593 -0.658 2.060; H 4.132 0.822 2.872; H 2.561 0.107 3.275; H 3.105 1.962 -0.563; H 3.908 0.431 -0.202; H 4.459 1.922 0.585; C 0.385 3.143 -2.063; C -0.941 2.523 -1.626; C -1.640 3.441 -0.624; C -1.839 2.307 -2.845; N -0.698 1.259 -1.004; H 1.025 3.311 -1.196; H 0.908 2.471 -2.745; H 0.222 4.098 -2.567; H -2.594 3.010 -0.313; H -1.017 3.576 0.261; H -1.834 4.420 -1.068; H -1.346 1.657 -3.570; H -2.064 3.258 -3.333; H -2.777 1.838 -2.545; C 1.851 -2.088 -1.198; N 0.719 -1.219 -1.390; C 0.142 -1.392 -2.698; H 2.607 -1.914 -1.979; H 2.314 -1.909 -0.229; H 1.575 -3.151 -1.255; H 0.896 -1.212 -3.479; H -0.681 -0.697 -2.851; H -0.239 -2.413 -2.854; C -0.557 -2.776 1.352; N -1.267 -1.676 0.735; C -2.288 -2.138 -0.181; H 0.151 -2.398 2.093; H 0.006 -3.366 0.620; H -1.254 -3.455 1.861; H -2.856 -1.291 -0.571; H -2.989 -2.815 0.324; H -1.860 -2.677 -1.034; N -1.309 0.516 1.738; H -1.593 -0.703 1.522; H -0.834 0.747 2.599; H -2.018 1.214 1.566"}}, "rates": {"method": "Transition-state theory for this one path, with no tunnelling or recrossing, for a free precursor molecule in 100 Pa of the co-reactant. It's capped where the step or its reverse would outrun the collisions of hard spheres 5 Å across. Where the two bind by over about 90 kJ/mol, most of the precursor can be held as their complex, and reacts more slowly than this. It's the forward rate alone, in the high-pressure limit, so a small molecule at a reactor's pressure can be far slower, and a surface far faster. The rates aren't checked against measurements, and an error of 10 kJ/mol changes one 8-fold at 300 °C. The methods share their entropies, whose error can be tenfold too, and isn't in the spread.", "200 °C": {"log10_of_the_rate_per_s": {"ωB97M-V": -4.6, "PBE0-D3(BJ)": -3.4, "r²SCAN-D4": -3.3, "ωB97M(2)": -4.1}, "spread_across_methods_in_powers_of_ten": 1.3, "in_ωB97M-V": {"set_by": "the saddle", "ΔH_kJ_per_mol": 52, "log10_of_the_prefactor_of_exp(−ΔH/RT)_per_s": 1.2}}, "300 °C": {"log10_of_the_rate_per_s": {"ωB97M-V": -3.5, "PBE0-D3(BJ)": -2.5, "r²SCAN-D4": -2.4, "ωB97M(2)": -3.1}, "spread_across_methods_in_powers_of_ten": 1.0, "in_ωB97M-V": {"set_by": "the saddle", "ΔH_kJ_per_mol": 53, "log10_of_the_prefactor_of_exp(−ΔH/RT)_per_s": 1.4}}, "400 °C": {"log10_of_the_rate_per_s": {"ωB97M-V": -2.7, "PBE0-D3(BJ)": -1.9, "r²SCAN-D4": -1.8, "ωB97M(2)": -2.4}, "spread_across_methods_in_powers_of_ten": 0.9, "in_ωB97M-V": {"set_by": "the saddle", "ΔH_kJ_per_mol": 54, "log10_of_the_prefactor_of_exp(−ΔH/RT)_per_s": 1.5}}}, "species": [{"species": "W(NtBu)2(NMe2)2", "name": "bis(tert-butylimido)bis(dimethylamido)tungsten (BTBMW)", "formula": "C12H30N4W", "spin": "singlet", "starts_relaxed": {"by the learned potential": 48, "by DFT, until clearly higher": 2}, "in_PBE0-D3(BJ)": {"bonds_to_the_centre": [{"ligand": "NtBu", "count": 2, "distances_Å": {"W–N": 1.756}, "bond_order": 1.8, "relaxed_force_constant_N_per_m": 722, "ligand's_intrinsic_charge_e": -0.45}, {"ligand": "NMe2", "count": 2, "distances_Å": {"W–N": 1.961}, "bond_order": 0.89, "relaxed_force_constant_N_per_m": 376, "ligand's_intrinsic_charge_e": -0.29}], "angles_degrees": {"N–W–N": [107, 112, 116]}, "centre's_charge_e": {"intrinsic": 1.49, "Bader": 2.55}, "dipole_moment_D": 0.4, "highest_filled_level_eV": -5.62, "orbital_gap_eV": 5.31, "zero_point_energy_kJ_per_mol": 1094.8, "entropy_at_298_K_J_per_mol_K": 695, "strongest_harmonic_infrared_bands_[cm⁻¹,km/mol]": [[1008, 240], [1304, 482], [2980, 506], [3046, 164], [3129, 189]], "atoms_Å": "W 0.000 0.000 0.000; C 1.493 2.528 2.375; C 2.167 1.233 1.928; C 2.555 0.401 3.151; C 3.411 1.552 1.100; N 1.265 0.466 1.126; H 0.586 2.307 2.940; H 1.217 3.128 1.507; H 2.163 3.117 3.006; H 3.024 -0.534 2.841; H 3.257 0.948 3.785; H 1.669 0.161 3.742; H 3.137 2.134 0.218; H 3.892 0.632 0.765; H 4.131 2.126 1.688; C -0.203 3.460 -1.581; C -1.376 2.621 -1.078; C -2.001 3.277 0.153; C -2.425 2.484 -2.182; N -0.910 1.314 -0.729; H 0.555 3.554 -0.801; H 0.259 2.984 -2.448; H -0.535 4.460 -1.868; H -2.827 2.670 0.525; H -1.260 3.369 0.948; H -2.381 4.272 -0.090; H -1.991 2.006 -3.062; H -2.809 3.464 -2.475; H -3.261 1.874 -1.837; C 2.085 -1.734 -1.318; N 0.862 -0.980 -1.463; C 0.359 -1.026 -2.816; H 2.856 -1.365 -2.009; H 2.470 -1.651 -0.302; H 1.926 -2.798 -1.539; H 1.110 -0.649 -3.525; H -0.539 -0.420 -2.914; H 0.114 -2.055 -3.115; C -0.930 -1.903 2.150; N -1.274 -1.114 0.990; C -2.674 -1.231 0.655; H 0.119 -1.769 2.410; H -1.106 -2.972 1.970; H -1.540 -1.610 3.016; H -2.921 -0.597 -0.194; H -3.305 -0.933 1.504; H -2.937 -2.267 0.399"}}, {"species": "NH3", "name": "ammonia", "formula": "H3N", "smiles": "N", "spin": "singlet"}, {"species": "W(NtBu)2(NH2)(NMe2)", "name": "amidobis(tert-butylimido)(dimethylamido)tungsten", "formula": "C10H26N4W", "spin": "singlet", "starts_relaxed": {"by the learned potential": 48, "by DFT, until clearly higher": 2}, "in_PBE0-D3(BJ)": {"bonds_to_the_centre": [{"ligand": "NtBu", "count": 2, "distances_Å": {"W–N": 1.754}, "bond_order": 1.81, "relaxed_force_constant_N_per_m": 733, "ligand's_intrinsic_charge_e": -0.45}, {"ligand": "NH2", "count": 1, "distances_Å": {"W–N": 1.964}, "bond_order": 0.93, "relaxed_force_constant_N_per_m": 369, "ligand's_intrinsic_charge_e": -0.33}, {"ligand": "NMe2", "count": 1, "distances_Å": {"W–N": 1.956}, "bond_order": 0.91, "relaxed_force_constant_N_per_m": 384, "ligand's_intrinsic_charge_e": -0.28}], "angles_degrees": {"N–W–N": [107, 113, 116]}, "centre's_charge_e": {"intrinsic": 1.51, "Bader": 2.57}, "dipole_moment_D": 0.28, "highest_filled_level_eV": -5.87, "orbital_gap_eV": 5.5, "zero_point_energy_kJ_per_mol": 947.0, "entropy_at_298_K_J_per_mol_K": 639, "strongest_harmonic_infrared_bands_[cm⁻¹,km/mol]": [[1016, 165], [1305, 552], [2983, 245], [3047, 162], [3129, 183]], "atoms_Å": "W 0.000 0.000 0.000; C 3.288 0.877 2.275; C 2.147 1.650 1.614; C 2.711 2.637 0.594; C 1.342 2.396 2.677; N 1.294 0.715 0.944; H 3.855 0.323 1.525; H 2.893 0.164 3.001; H 3.967 1.558 2.792; H 1.901 3.188 0.114; H 3.381 3.352 1.078; H 3.268 2.106 -0.180; H 0.918 1.691 3.394; H 0.523 2.946 2.213; H 1.977 3.102 3.216; C -3.437 1.976 -0.842; C -1.945 2.287 -0.959; C -1.607 2.684 -2.396; C -1.576 3.421 -0.005; N -1.209 1.107 -0.626; H -3.707 1.158 -1.512; H -3.683 1.679 0.179; H -4.036 2.851 -1.102; H -0.540 2.895 -2.488; H -1.856 1.873 -3.082; H -2.167 3.574 -2.692; H -1.794 3.134 1.024; H -2.139 4.326 -0.243; H -0.511 3.644 -0.080; N 0.831 -0.883 -1.545; H 0.397 -0.961 -2.450; H 1.794 -1.171 -1.580; C -2.329 -1.609 1.032; N -0.935 -1.258 1.170; C -0.312 -1.941 2.280; H -2.790 -1.046 0.223; H -2.878 -1.395 1.959; H -2.448 -2.680 0.819; H 0.723 -1.626 2.394; H -0.326 -3.030 2.133; H -0.845 -1.728 3.217"}}, {"species": "HNMe2", "name": "dimethylamine", "formula": "C2H7N", "smiles": "CNC", "spin": "singlet"}], "run_times": ["search over shapes, conformers and spins, with the learned potential OrbMol-v2, 4 runs (4 to 47 atoms): 11 to 889 s each on 4 vCPUs (AMD EPYC).", "PBE0-D3(BJ) relaxations and vibrations, in the DFT code (47 atoms): 489 s on 32 vCPUs (AMD EPYC).", "single points in four functionals, with PBE0's charges and bond orders, in the DFT code, 2 runs (47 to 51 atoms): 166 to 252 s each on 32 vCPUs (AMD EPYC).", "PBE0-D3(BJ) relaxations and vibrations, in the DFT code, 2 runs (4 to 10 atoms): 7 to 17 s each on 4 vCPUs (AMD EPYC).", "single points in four functionals, with PBE0's charges and bond orders, in the DFT code, 2 runs (4 to 10 atoms): 15 to 28 s each on 4 vCPUs (AMD EPYC).", "PBE0-D3(BJ) relaxations and vibrations, in the DFT code (41 atoms): 722 s on 16 vCPUs (AMD EPYC).", "single points in four functionals, with PBE0's charges and bond orders, in the DFT code (41 atoms): 244 s on 16 vCPUs (AMD EPYC).", "PBE0 single points without and with spin–orbit coupling, in the DFT code, 3 runs (41 to 51 atoms): 19 to 30 s each on 16 vCPUs (AMD EPYC).", "PBE0 single points without and with spin–orbit coupling, in the DFT code, 2 runs (4 to 10 atoms): 3 to 4 s each on 4 vCPUs (AMD EPYC).", "search for the saddle point, with the learned potential OrbMol-v2 (51 atoms): 2,645 s on 4 vCPUs (AMD EPYC).", "PBE0-D3(BJ) saddle search and vibrations, in the DFT code (51 atoms): 338 s on 32 vCPUs (AMD EPYC)."]}